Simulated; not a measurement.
{"formula": "Cu2InIrO6", "space_group": "C2/c", "property": "magnetic ground state among collinear orders", "method": {"name": "r²SCAN+U (U = 3 eV on Cu)", "program": "dft", "known_error": "It can choose the wrong order, or give one to a crystal that really has none, and on three antiferromagnets of divalent Cu in our tests, r²SCAN with a U made the strongest coupling 1.3 to 1.9 times the measured one. Its competing phases and elements may have used any of our builds. Put on one zero, their energies agreed within 0.13 meV per atom in nine of ten, but about one magnetic run in fifty ended in another state."}, "notes": ["The moments are spins alone, and a site's is that within a sphere whose radius is about 0.4 of its atom's shortest bond.", "A label such as O1 counts that element's sites, in the structure's order.", "The values with spin–orbit coupling rest on a further run, with no atom moved and the spins started along c. All the others leave it out.", "In our tests on ten oxides and oxychlorides of divalent Cu, the gap in r²SCAN with a U missed measured ones by 0.4 eV on average, and was from 1.0 too narrow to 0.4 too wide.", "Where Cu is beyond divalent, the gap and the moments can be false: r²SCAN with a U gave both to LaCuO₃, whose films are paramagnetic metals (Wang et al., arXiv:2504.07369, 2025)."], "caution": "Some of these results are doubtful; see the notes after them.", "structure": {"cell": {"a": 9.633, "b": 9.053, "c": 5.474, "beta": 96.96}, "sites": [["Cu", "8f", 0.1783, 0.0936, 0.2982], ["In", "4e", 0, 0.4105, 0.25], ["Ir", "4e", 0, 0.7747, 0.25], ["O", "8f", 0.1083, 0.2415, 0.0685], ["O", "8f", 0.1098, 0.3967, 0.6198], ["O", "8f", 0.1232, 0.0864, 0.6385]], "relaxed_in": "r²SCAN+U (U = 3 eV on Cu)", "starting_structure": "a calculated one from the Alexandria database"}, "values": {"magnetic_order": "antiferromagnetic", "kind_of_order_is_decided_in_this_method": true, "net_moment_μB_per_formula_unit": 0.0, "site_moments_μB": {"Cu": [0.44, -0.44], "O1": [0.07, -0.07], "O3": [0.27, -0.27]}, "with_spin_orbit": {"sizes_of_spin_moments_μB": {"Cu": 0.46, "O": {"from": 0.02, "to": 0.25}}}, "without_it_on_the_same_k_points": {"sizes_of_spin_moments_μB": {"Cu": 0.44, "O": {"from": 0.02, "to": 0.27}}}, "list_of_orders": [{"order": "the ground state's order (spins opposed in none of the Cu–Cu pairs at 3.21 Å and all at 3.43 Å)", "energy_meV_per_magnetic_atom": -18.2}, {"order": "no moments", "energy_meV_per_magnetic_atom": 0}, {"order": "spins opposed in all of the Cu–Cu pairs at 3.21 Å, none at 3.43 Å and all of the Cu–Ir pairs at 3.49 Å (0.6 μB on Ir)", "energy_meV_per_magnetic_atom": 48}]}, "ground_state": {"method": "r²SCAN+U", "program": "dft", "energy_above_hull_meV_per_atom": 139}, "notes_on_the_results": {"notes": ["By their coarse meshes of k-points, the list's energies can be several meV off.", "Spins are parallel out to 3.22 Å, and opposed in all of the Cu–Cu pairs at 3.41 Å and in all at 3.75 Å. The spins form alternating (100) layers, 1.4 to 3.4 Å apart.", "This is the lowest state found from 20 collinear starts. The list's distances and energies, per Cu, are from rougher runs with fewer k-points, on the structure relaxed from parallel spins. With the two compared states relaxed and with the full k-points, this state lies 31 meV per Cu below the state without moments.", "The electrons with a U may settle in several states, and this is the lowest that a search found in this cell."]}}